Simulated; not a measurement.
{"formula": "Mn4(C2O4)(PO4)2·2H2O", "space_group": "P2_1/c", "property": "electric field gradients and quadrupole couplings", "method": {"name": "r²SCAN+U+rVV10 (U = 1.7 eV on Mn)", "program": "dft", "known_error": "In our tests on 74 crystals, none a known magnet or with a U, 83 quadrupole couplings lay typically 10% from the measured ones, but small ones can be far off, and in four salts with nearly degenerate d orbitals Fe's Mössbauer splittings were mostly 1.6 to 3 times too large."}, "notes": ["The gradients are for atoms at rest. Vzz is the tensor's principal value of largest size. A coupling is the size of eQVzz/h, for the isotope's tabulated quadrupole moment Q (Stone, IAEA, INDC(NDS)-0833, 2021). A site's number counts its element's sites in the structure's order.", "The gradients are those of the magnetic state, whose order, uneven filling of the orbitals or slight distortion can give a site a gradient or an asymmetry that the structure's symmetry forbids. Where it makes a site's atoms differ, the largest is given. An NQR line leaves out the hyperfine field of that order, which would split it.", "Our tests had no ²H. Where water or a CH₃, NH₃ or NH₄ group turns, a measured coupling is an average, and can be far smaller.", "The remaining notes are on the crystal's structure and ground state.", "In our tests on oxides of divalent Mn or Ni, the gap in r²SCAN with a U was mostly too narrow, by up to 1.8 eV.", "r²SCAN+U+rVV10 can choose the wrong magnetic order, or give one to a crystal that really has none."], "values": {"sites": {"Mn1": {"Vzz_1e21_V_per_m2": -3.58, "asymmetry": 0.46, "Vzz_axis": "towards a neighbouring O", "isotope": "55Mn", "quadrupole_coupling_size_MHz": 28.6, "highest_NQR_line_MHz": 8.27}, "Mn2": {"Vzz_1e21_V_per_m2": 4.74, "asymmetry": 0.56, "Vzz_axis": "at 80° to its shortest bond (to O)", "isotope": "55Mn", "quadrupole_coupling_size_MHz": 37.8, "highest_NQR_line_MHz": 10.8}, "H1": {"Vzz_1e21_V_per_m2": 3.14, "asymmetry": 0.14, "isotope": "2H", "quadrupole_coupling_size_MHz": 0.217, "highest_NQR_line_MHz": 0.17}, "H2": {"Vzz_1e21_V_per_m2": 3.39, "asymmetry": 0.11, "isotope": "2H", "quadrupole_coupling_size_MHz": 0.234, "highest_NQR_line_MHz": 0.182}, "C": {"Vzz_1e21_V_per_m2": 3.61, "asymmetry": 0.32}, "P": {"Vzz_1e21_V_per_m2": -1.41, "asymmetry": 0.54}, "O1": {"Vzz_1e21_V_per_m2": 8.68, "asymmetry": 0.47, "isotope": "17O", "quadrupole_coupling_size_MHz": 5.37, "highest_NQR_line_MHz": 1.55}, "O2": {"Vzz_1e21_V_per_m2": 8.83, "asymmetry": 0.37, "isotope": "17O", "quadrupole_coupling_size_MHz": 5.46, "highest_NQR_line_MHz": 1.6}, "O3": {"Vzz_1e21_V_per_m2": 8.62, "asymmetry": 0.58, "isotope": "17O", "quadrupole_coupling_size_MHz": 5.33, "highest_NQR_line_MHz": 1.51}, "O4": {"Vzz_1e21_V_per_m2": 8.73, "asymmetry": 0.41, "isotope": "17O", "quadrupole_coupling_size_MHz": 5.4, "highest_NQR_line_MHz": 1.57}, "O5": {"Vzz_1e21_V_per_m2": -12.9, "asymmetry": 0.73, "isotope": "17O", "quadrupole_coupling_size_MHz": 7.96, "highest_NQR_line_MHz": 2.2}, "O6": {"Vzz_1e21_V_per_m2": -11.7, "asymmetry": 0.67, "isotope": "17O", "quadrupole_coupling_size_MHz": 7.27, "highest_NQR_line_MHz": 2.03}, "O7": {"Vzz_1e21_V_per_m2": -11.1, "asymmetry": 0.66, "isotope": "17O", "quadrupole_coupling_size_MHz": 6.89, "highest_NQR_line_MHz": 1.93}}}, "structure": {"cell": {"a": 10.164, "b": 6.499, "c": 10.058, "beta": 116.35}, "sites": [["Mn", "4e", 0.1154, 0.1473, 0.4726], ["Mn", "4e", 0.2357, 0.522, 0.7319], ["H", "4e", 0.2589, 0.0288, 0.7706], ["H", "4e", 0.3754, 0.1187, 0.7233], ["C", "4e", 0.4585, 0.0459, 0.5417], ["P", "4e", 0.1038, 0.6515, 0.3946], ["O", "4e", 0.0436, 0.0967, 0.2383], ["O", "4e", 0.0794, 0.673, 0.9857], ["O", "4e", 0.1595, 0.0341, 0.0026], ["O", "4e", 0.216, 0.7034, 0.3371], ["O", "4e", 0.2774, 0.1435, 0.7164], ["O", "4e", 0.3276, 0.0946, 0.4626], ["O", "4e", 0.473, 0.5645, 0.8199]], "relaxed_in": "r²SCAN+U+rVV10 (U = 1.7 eV on Mn)", "starting_structure": "a measured one from the Crystallography Open Database"}, "ground_state": {"method": "r²SCAN+U+rVV10", "program": "dft", "energy_above_hull_meV_per_atom": 39, "magnetic_order": "antiferromagnetic"}, "notes_on_the_results": {"notes": ["By Löwdin's projections, Mn1's d orbitals hold 5.20 electrons, and dxy + dx²−y² − (dxz + dyz)/2 − dz² is −0.02, with z along the axis of Vzz; Mn2's d orbitals hold 5.20 electrons, and dxy + dx²−y² − (dxz + dyz)/2 − dz² is +0.03, with z along the axis of Vzz. These counts move charge from anions to cations, so they compare only between sites with like neighbours, and to about 0.03 electron. A positive imbalance makes Vzz more positive, but uneven p orbitals, which aren't counted, often outweigh it."]}, "run_times": {"this_property": ["r²SCAN+U+rVV10 single point with electric field gradients (52 atoms, 72 k-points, spin-polarised): 2.5 min on 16 vCPUs (AMD EPYC).", "r²SCAN+U+rVV10 single point (52 atoms, 72 k-points, spin-polarised): 4.4 min on 16 vCPUs (AMD EPYC).", "Together these used 1.8 vCPU-hours."]}}